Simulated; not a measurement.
{"formula": "SrNH", "space_group": "Pnma", "property": "point defect", "of": {"defect": "Si on N's site"}, "method": {"name": "r²SCAN supercell at one k-point, searched from several starting structures in PBEsol, relaxed in VASP, given its energies by single points in our DFT code, corrected for its size, and set against HSE06's band edges", "program": "VASP 6.6.1 for the supercells' structures, with our DFT code for their energies, our DFT code for the band edges and the permittivity, and pydefect 0.10.1 for the correction", "known_error": "Twenty-four acceptors' levels were 0.26 eV from measured ones on average, and mostly too deep; formation energies were 0.5 eV off for Schottky and Frenkel pairs, nearly all in halides, and a like calculation of neutral oxygen vacancies was 0.8 eV off. All those tests but the oxygen vacancies' had VASP's energies for the supercells, and not our DFT code's. The cells weren't relaxed again in our DFT code, which would usually change the energies only slightly. A capture's relaxation and emission peak are more sensitive to that."}, "notes": ["Charges from +3 to −1 were calculated, in a supercell of 72 atoms whose images lie 10.2 Å apart. There, at one mean-value k-point, away from Γ, VASP relaxed 19 defect structures with PBEsol, and then, with r²SCAN, the best at each charge that the defect held. A relaxation stops, often at its first step in the second functional, once it is predicted to gain under 4 meV more in the first or 8 meV in the second, and that gain is counted. One that runs out of steps may have up to 50 meV left. The size correction (after Kumagai and Oba) uses a static permittivity of 18 to 45 by axis.", "No charge more positive than +3 was calculated, though it may reach one, so a level may be missing, and the formation energy too high. Only the nearest neighbours are listed, so longer bonds may be left out. HSE06 often makes so wide a gap too narrow, by a few tenths of an eV or, in the widest, by over 2 eV, so levels may lie further from one edge or both than is given, and one just inside the true gap may be missed. The edges' error also passes into the formation energies of charged states, and of those with a shallow or localised carrier.", "The remaining notes are on the crystal's structure and ground state.", "The gap in r²SCAN is typically 20 to 30% too narrow, by our tests."], "caution": "Some of these results are doubtful; see the notes after them.", "structure": {"cell": {"a": 7.535, "b": 3.945, "c": 5.6}, "sites": [["Sr", "4c", 0.1472, 0.25, 0.1918], ["N", "4c", 0.1156, 0.25, 0.7371], ["H", "4c", 0.018, 0.25, 0.6084]], "relaxed_in": "r²SCAN", "starting_structure": "a calculated one from the Materials Project"}, "values": {"host_band_gap_eV": 3.17, "stable_charges": [3, 1, -1], "further_charges_may_be_stable": true, "transition_levels": [{"charges": "+3/+1", "above_valence_band_eV": null, "below_conduction_band_eV": null}, {"charges": "+1/-1", "above_valence_band_eV": null, "below_conduction_band_eV": null}], "formation_energy_with_fermi_level_at_valence_band_top_eV": {"+3": null, "+2": null, "+1": null, "0": 5.52, "-1": 7.14}, "formation_energy_with_fermi_level_in_mid_gap_eV": null, "growth_for_these_energies": {"favours_the_defect": "most", "chemical_potentials_from_elements_at_0_K_eV": {"Si": -3.11, "N": -1.15}, "in_equilibrium_with": ["H₂ gas at 1000 K and 1 bar", "solid Sr₂NH from the Materials Project", "solid Sr₃SiN₃H (structure by analogy)"]}, "capture_of_a_carrier": {"charge_before": -1, "captures": "hole", "zero_phonon_line_eV": 1.62, "relaxation_energy_eV": 0.63, "mean_phonon_energy_meV": 48, "huang_rhys_factor": null, "classical_barrier_to_nonradiative_capture_eV": null, "emission_peak_if_radiative_eV": 0.99, "emission_width_at_300_K_eV": 0.48}}, "ground_state": {"method": "r²SCAN", "program": "our DFT code", "energy_above_hull_meV_per_atom": 0, "magnetic_order": "none"}, "notes_on_the_results": {"notes": ["Aligned by the mean electrostatic potential, HSE06's valence-band top lies 0.55 eV below r²SCAN's, and its conduction-band bottom 0.23 eV above r²SCAN's, whose gap is 2.38 eV with the supercell's settings. Unless it is said below, a deep level stays put while those edges move, so its depth changes by that edge's shift.", "The formation energies and levels are from single points in our DFT code with r²SCAN, at the same k-point, on the structures that VASP relaxed: the perfect cell's and the defect's at charges of +3, +2, +1, 0 and −1. The elements' energies are our DFT code's too, as the chemical potentials are. The structures, the spins, the orbitals that decide which states count and the relaxation that follows a capture are VASP's. So are r²SCAN's own gap and band edges above.", "A charge between +1 and −1 may be stable too.", "At a charge of −1, it has 1 H at 1.52 Å, where N had 1 H at 1.03 Å, and one H atom has moved 0.7 Å away from the defect's site. At a charge of +1, it has 1 H at 1.52 Å, where N had 1 H at 1.03 Å, and lies 0.5 Å off the site, and one N atom has moved 1.4 Å towards the defect's site. At a charge of +3, it has 1 H at 1.56 Å and 2 N at 1.79 Å, where N had 1 H at 1.03 Å, and lies 1.1 Å off the site, and one H atom has moved 2.0 Å towards the defect's site.", "At a charge of −1 the defect can capture a hole from the valence-band top, which frees 1.62 eV. The atoms then move, by 1.8 amu^½ Å in mass-weighted distance, and give 0.63 eV to phonons, so the emission peaks at 0.99 eV. Of that relaxation, 0.38 eV is the correction for the cell's size, mostly for the ions' polarisation beyond it. The motion and its forces are only those within the cell. By the forces that set off that motion, the phonons' mean energy is 48 meV. That makes the band 0.41 eV wide at half its height in the cold, and 0.48 eV at 300 K. The classical barrier to capture and the Huang–Rhys factor are too sensitive to the small forces that were left on the initial structure to be given. Any error in HSE06's gap passes into these energies. This capture is at the level (0/−1), 1.62 eV above the valence-band top and 1.56 eV below the conduction-band bottom. That isn't among the levels above, since the state at a charge of 0 didn't come out stable. In that state, with one unpaired electron and 55% of the atoms' spin on one Si, it has 1 H at 1.52 Å, where N had 1 H at 1.03 Å. Stiff modes rule the phonons' mean energy, so a Huang–Rhys factor made from it would be a lower bound. In our tests in GaN, this method's emission peaks were 0.15 to 0.9 eV too low.", "H₂ and N₂ are taken as no richer than at 1000 K and 1 bar, and all else is at 0 K. The supercell's shape and volume were held, and the strain around this Si reaches its images, so the formation energies may be too high or too low.", "With two or more holes, this defect may have a lower structure than the search found, since the atoms around it can then bond or move in more ways than were tried. So the values that this is likeliest to change aren't given, and the others are for the structures that were found.", "The remaining notes are on the crystal's structure and ground state.", "Learned potentials relaxed some other structures of this formula and put them higher, and DFT didn't calculate them, so one may still be lower."]}, "run_times": {"this_property": ["Our DFT code, r²SCAN single point (12 atoms, 48 k-points): 6 s on 4 vCPUs (Intel Xeon).", "Our DFT code, HSE06 single point with band energies (12 atoms, 64 k-points, bands at 1 k-point): 32 s on 16 vCPUs (AMD EPYC).", "Our DFT code, r²SCAN single point with band energies (12 atoms, 108 k-points, bands at 4 k-points): 8 s on 4 vCPUs (Intel Xeon).", "Our DFT code, r²SCAN DFPT Γ-point phonons, permittivity and Born charges with their ground state (12 atoms, 96 k-points, further k-points of its own for the field's response): 24 s on 16 vCPUs (AMD EPYC).", "pydefect, finite-size charge corrections, 24 runs: 2 to 5 s each on 4 vCPUs, summing to 56 s.", "Our DFT code, r²SCAN single point, 6 runs (72 atoms, 1 k-point): from 20 s (charged cell) to 49 s (spin-polarised) on 4 vCPUs (Intel Xeon), summing to 2.9 min.", "Its runs, timed or not, include those on the perfect crystal, and any on an element, but not those behind its hull of competing phases."]}}